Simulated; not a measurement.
{"formula": "Sc12Ni6Al", "space_group": "Im-3", "property": "electric field gradients and quadrupole couplings", "method": {"name": "r²SCAN", "program": "our DFT code", "known_error": "In our tests on 74 crystals, none a known magnet or with a U, 83 quadrupole couplings lay typically 10% from the measured ones, but small ones can be far off, and in four salts with nearly degenerate d orbitals Fe's Mössbauer splittings were mostly 1.6 to 3 times too large."}, "notes": ["The gradients are for atoms at rest. Vzz is the tensor's principal value of largest size. A coupling is the size of eQVzz/h, for the isotope's tabulated quadrupole moment Q (Stone, IAEA, INDC(NDS)-0833, 2021).", "The gradient at Ni is less sure than the known error says. In our repeats of gradients over 0.3 × 10²¹ V/m² that passed our other checks, our DFT code's and VASP's sizes differed by over a quarter at 17 of 48 sites of Ni and 12 of 44 of Ir, against 4% of all others.", "The gradients are those of the magnetic state, whose order, uneven filling of the orbitals or slight distortion can give a site a gradient or an asymmetry that the structure's symmetry forbids. Where it makes a site's atoms differ, the largest is given. An NQR line leaves out the hyperfine field of that order, which would split it."], "caution": "Some of these results are doubtful; see the notes after them.", "structure": {"cell": {"a": 8.983}, "sites": [["Sc", "24g", 0, 0.1885, 0.2964], ["Ni", "12e", 0.1295, 0, 0.5], ["Al", "2a", 0, 0, 0]], "relaxed_in": "r²SCAN", "starting_structure": "a calculated one from the Alexandria database"}, "values": {"sites": {"Sc": {"Vzz_1e21_V_per_m2": -1.45, "asymmetry": 0.89, "Vzz_axis": "at 85° to its shortest bond (to Ni)", "isotope": "45Sc", "quadrupole_coupling_size_MHz": 7.71, "highest_NQR_line_MHz": 1.51}, "Ni": {"Vzz_1e21_V_per_m2": -6.97, "asymmetry": 0.8, "isotope": "61Ni", "quadrupole_coupling_size_MHz": 27.3, "highest_NQR_line_MHz": 15.1}, "Al": {"Vzz_1e21_V_per_m2": 0.0}}}, "ground_state": {"method": "r²SCAN", "program": "our DFT code", "energy_above_hull_meV_per_atom": 22, "magnetic_order": "ferromagnetic", "kind_of_order_is_decided_in_this_method": false}, "notes_on_the_results": {"notes": ["At Ni, a coarser mesh of k-points may change the gradient by up to a quarter, or by 0.04 × 10²¹ V/m² where it is small.", "Where the asymmetry is near 1, Vzz's sign and axis say little.", "The remaining notes are on the crystal's structure and ground state.", "The magnetic order is undecided, since the lowest states are too close to rank with confidence. DFT often gives a metal weak moments that the real one lacks, so this one's may not be real."]}, "run_times": {"this_property": ["Our DFT code, r²SCAN single point with electric field gradients, 2 runs (19 atoms, spin-polarised): 49 s (256 k-points) and 50 s (8×8×8 k-mesh) on 16 vCPUs (AMD EPYC)."]}}